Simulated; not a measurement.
{"material": "amorphous SiO₂/largely crystalline HfO₂ with an oxide layer of 75% Al and 25% Te", "family": "dipole layers between amorphous silica and largely crystalline hafnia", "design": {"dopant": "Al", "codopant": "Te", "share": 25}, "added_cations_1e14_per_cm2": {"Al": 5.44, "Te": 1.81}, "method": "Learned potentials made this structure. NEP89 quenched the two films, and PET-MAD relaxed them, and then, with every mass set to 25 u, melted the middle of the stack at 5000 K, held it at 3200 K for 4.5 ps, cooled it to 1400 K in 9 ps and then to 100 K, and relaxed it. r²SCAN at 500 eV (PAW, Γ point, dipole correction) then relaxed it for up to 12 steps, towards 0.12 eV/Å. Atoms tagged 0 stayed where the potentials put them, and those tagged 2 moved as one body. The undoped stacks' and crystalline oxides' values were calculated beforehand in the DFT code, with the same PAW files. A threshold shift is the vacuum step of a blank, which is the same stack with a layer of HfO₂, less this stack's.", "check_against_measurements": "This method missed its check: for six elements, differences between mean shifts were 0.32 V off, where 0.25 was allowed and predicting no change gives 0.44. That supports a large change's direction, and not its size. The other quantities are unchecked. Measured with Al alone, in other stacks: +40 mV for each 10¹⁴/cm² (Suarez-Segovia et al., IEEE Electron Device Letters), and +0.12 V for 0.56 nm of its oxide (Zheng et al., IEEE Transactions on Electron Devices, 2022). No measured shift was compared for Te.", "limits": "There is no silicon channel, gate metal or fixed charge, and the layer was put at the interface by hand. The potentials have no explicit long-range electrostatics. PET-MAD's energies favour large dipoles more than r²SCAN's do, so it probably exaggerates differences between layers. The slab's free faces can set its gap. The melt's height is fixed by an assumed volume for each oxide, which the added thickness mostly repeats.", "note": "This is one small glass. Its step scatters from glass to glass by 0.6 to 1.2 V, depending on the layer, so only the mean of many is a prediction. A state's shares are as the DFT code divides it among the atoms, and another division would give other shares.", "zero_of_the_shifts": "The blank only adds HfO₂ to HfO₂, which should shift nothing, yet its vacuum step lies 0.26 ± 0.05 V from that of the stack with no layer, for an unknown cause. So the zero of these shifts is unsure by about that much, and those from the blank were mostly more negative than the measured ones. This layer's mean shift is negative from the blank and positive from the stack with no layer, so the calculation doesn't show which way it moves a threshold.", "threshold_shift_of_all_cells_V": {"mean": -0.056, "standard_error": 0.079, "cells": 127, "mean_from_the_stack_with_no_layer": 0.21}, "r2SCAN": {"vacuum_step_hafnia_less_silica_eV": -1.425, "slab_gap_eV": 4.325, "highest_filled_state_shares": {"O": 0.94, "Si": 0.03, "Hf": 0.01, "Al": 0.02, "Te": 0.01}, "lowest_empty_state_shares": {"O": 0.45, "Si": 0.01, "Hf": 0.08, "Al": 0.01, "Te": 0.45}, "threshold_shift_V": -0.366, "largest_force_left_eV_per_angstrom": 0.056, "dopants": {"Al": {"effective_coordination_number": 4.15, "oxygen_bond_angstrom": 1.795, "share_of_its_oxygens_on_Si": 0.26, "share_of_its_oxygens_on_Hf": 0.53}, "Te": {"effective_coordination_number": 3.06, "oxygen_bond_angstrom": 1.893, "share_of_its_oxygens_on_Si": 0.17, "share_of_its_oxygens_on_Hf": 0.5}}, "Si_O_Si_bridges": 45, "oxygens_on_one_Si": 6, "O_O_bonds": 0}, "structure_from_the_learned_potentials": {"cell_angstrom": [10.5, 10.5, 29.0], "elements": "O O Si O Si O Si O O O O Si O Si O O Si O O O O O O Si O O O O Si O O O Si Si Si O O Si O O Si O Si O O Si Si O O Si O Si Si O Si Si O O O O O O O O O O O Si O O Si Si Hf O O Hf O Hf Hf O O O O O O Hf O Hf O O O O O Hf Hf O Hf Hf O O Hf Hf O O Hf Hf Hf O O Hf O Hf O O O O O O Hf Hf O O O Hf O Hf O O O O O O O O O O O O Hf O O O Hf Hf O O Al O O O O O O O O Al Al Te O Al O Al Te O Al", "tags": "111000110001001010101111110011110111101001001100010100001011100110110101222222112212222211212222122111211211212111222212121211211121111121121121111111111111111111111", "positions_angstrom": [[7.813, 2.988, 10.68], [3.597, 5.476, 10.231], [0.56, 8.128, 11.428], [10.055, 2.446, 9.174], [4.059, 4.326, 6.224], [10.076, 6.903, 8.015], [3.51, 6.197, 11.669], [8.984, 1.246, 12.489], [9.13, 8.247, 6.137], [6.52, 6.773, 7.978], [8.006, 0.011, 6.069], [4.365, 8.947, 10.831], [5.602, 4.932, 6.158], [1.937, 6.441, 5.916], [1.16, 7.585, 10.005], [5.473, 0.71, 6.806], [6.311, 5.45, 12.361], [7.048, 4.171, 8.21], [7.366, 6.674, 12.608], [9.766, 10.467, 7.922], [8.641, 0.3, 10.226], [5.58, 8.198, 10.098], [3.465, 9.725, 9.716], [2.974, 0.762, 9.641], [5.046, 3.389, 9.597], [9.82, 7.135, 11.808], [3.003, 5.303, 5.378], [2.064, 6.485, 7.541], [9.108, 10.341, 11.678], [8.788, 3.757, 13.167], [2.133, 3.49, 9.668], [8.439, 10.41, 16.073], [3.913, 1.186, 6.65], [8.269, 7.623, 11.662], [6.649, 3.834, 9.791], [4.777, 9.99, 12.019], [4.821, 6.038, 12.562], [9.46, 9.825, 6.432], [6.528, 5.125, 10.778], [7.665, 1.368, 8.263], [1.809, 9.397, 6.173], [8.016, 7.635, 10.046], [6.841, 5.403, 7.155], [6.835, 9.361, 8.182], [8.15, 9.153, 12.232], [0.869, 2.568, 10.108], [6.793, 7.977, 9.037], [0.389, 10.054, 5.648], [3.007, 0.001, 5.941], [3.899, 0.854, 12.398], [3.948, 2.685, 5.931], [3.601, 4.156, 9.294], [1.074, 7.456, 8.376], [0.328, 6.162, 5.611], [9.141, 1.09, 8.938], [9.542, 6.713, 6.489], [1.454, 8.188, 12.806], [3.537, 4.511, 7.704], [3.713, 1.504, 10.899], [4.495, 1.972, 13.371], [0.077, 3.072, 11.448], [3.166, 1.264, 8.096], [1.465, 8.93, 7.736], [1.412, 3.917, 14.933], [3.424, 7.775, 11.404], [2.218, 7.992, 5.411], [0.046, 9.654, 11.34], [8.986, 2.811, 11.901], [8.254, 5.712, 6.375], [1.423, 1.04, 10.03], [6.946, 0.243, 7.312], [1.631, 9.567, 13.709], [9.911, 8.746, 23.185], [2.907, 2.249, 21.616], [8.156, 4.653, 23.612], [8.159, 0.838, 22.097], [9.905, 2.251, 21.613], [4.658, 0.838, 22.1], [4.631, 5.097, 17.403], [8.184, 1.05, 19.959], [2.907, 7.496, 21.6], [1.159, 9.89, 23.617], [6.608, 8.916, 17.405], [8.162, 9.895, 23.618], [9.909, 4.969, 21.797], [6.409, 8.747, 23.189], [6.407, 10.223, 21.808], [1.16, 6.084, 22.08], [4.668, 4.168, 15.724], [8.369, 3.514, 19.242], [4.655, 9.894, 23.622], [1.248, 8.782, 19.83], [9.914, 7.497, 21.597], [2.909, 3.502, 23.198], [6.408, 3.505, 23.193], [8.156, 2.209, 23.569], [2.853, 2.308, 19.464], [9.907, 3.503, 23.195], [9.91, 10.223, 21.801], [6.414, 6.373, 17.752], [1.057, 10.175, 18.468], [8.019, 5.044, 17.988], [4.66, 2.207, 23.573], [4.689, 1.6, 19.914], [6.288, 7.682, 19.45], [1.159, 0.838, 22.095], [10.026, 2.428, 19.481], [1.176, 6.309, 19.95], [1.158, 7.448, 23.555], [9.848, 7.525, 19.468], [1.159, 4.647, 23.613], [1.309, 5.012, 18.406], [9.946, 0.94, 18.125], [2.791, 6.476, 17.761], [6.409, 4.97, 21.792], [8.161, 7.454, 23.551], [6.404, 2.249, 21.613], [2.91, 4.967, 21.799], [3.054, 7.738, 19.491], [8.159, 6.087, 22.078], [4.566, 7.218, 16.135], [4.66, 4.651, 23.614], [8.102, 6.283, 19.879], [2.908, 8.745, 23.188], [1.161, 1.059, 20.022], [8.304, 10.205, 18.193], [1.154, 2.204, 23.57], [4.627, 6.32, 19.897], [9.979, 8.902, 17.947], [6.739, 1.075, 17.831], [6.411, 7.5, 21.599], [2.602, 1.008, 17.992], [1.16, 3.624, 19.886], [6.049, 9.304, 14.823], [8.061, 8.776, 19.615], [9.58, 2.238, 15.228], [4.662, 7.453, 23.551], [8.169, 4.506, 16.112], [6.532, 2.296, 19.418], [2.908, 10.221, 21.804], [1.874, 6.553, 15.29], [4.67, 8.844, 19.475], [4.659, 6.086, 22.078], [6.308, 0.527, 15.9], [9.931, 5.983, 18.059], [2.287, 5.506, 12.546], [2.818, 0.163, 16.34], [2.539, 9.221, 15.047], [0.109, 9.961, 14.086], [2.522, 9.059, 17.442], [6.749, 2.256, 14.98], [0.329, 3.409, 17.557], [1.147, 0.968, 15.967], [6.326, 4.275, 13.443], [3.171, 3.949, 18.295], [2.817, 7.746, 16.214], [5.296, 3.186, 14.377], [1.029, 5.518, 14.003], [2.462, 0.258, 12.957], [8.204, 3.336, 14.792], [4.402, 0.738, 16.003], [0.603, 2.716, 15.975], [6.389, 7.778, 15.848], [6.037, 3.935, 18.344], [9.912, 0.487, 15.292]]}, "structure_after_r2SCAN": {"cell_angstrom": [10.5, 10.5, 29.0], "elements": "O O Si O Si O Si O O O O Si O Si O O Si O O O O O O Si O O O O Si O O O Si Si Si O O Si O O Si O Si O O Si Si O O Si O Si Si O Si Si O O O O O O O O O O O Si O O Si Si Hf O O Hf O Hf Hf O O O O O O Hf O Hf O O O O O Hf Hf O Hf Hf O O Hf Hf O O Hf Hf Hf O O Hf O Hf O O O O O O Hf Hf O O O Hf O Hf O O O O O O O O O O O O Hf O O O Hf Hf O O Al O O O O O O O O Al Al Te O Al O Al Te O Al", "tags": "111000110001001010101111110011110111101001001100010100001011100110110101222222112212222211212222122111211211212111222212121211211121111121121121111111111111111111111", "positions_angstrom": [[7.844, 2.993, 10.663], [3.643, 5.475, 10.182], [0.551, 8.073, 11.382], [10.055, 2.446, 9.174], [4.059, 4.326, 6.224], [10.076, 6.903, 8.015], [3.543, 6.161, 11.629], [9.063, 1.233, 12.437], [9.13, 8.247, 6.137], [6.52, 6.773, 7.978], [8.006, 0.011, 6.069], [4.373, 8.915, 10.793], [5.602, 4.932, 6.158], [1.937, 6.441, 5.916], [1.189, 7.528, 9.991], [5.473, 0.71, 6.806], [6.328, 5.428, 12.295], [7.048, 4.171, 8.21], [7.345, 6.68, 12.578], [9.766, 10.467, 7.922], [8.634, 0.28, 10.208], [5.568, 8.152, 10.065], [3.443, 9.684, 9.698], [2.969, 0.725, 9.618], [5.072, 3.366, 9.599], [9.81, 7.096, 11.782], [3.003, 5.303, 5.378], [2.064, 6.485, 7.541], [9.142, 10.318, 11.642], [8.899, 3.746, 13.12], [2.166, 3.468, 9.644], [8.596, 10.252, 15.868], [3.913, 1.186, 6.65], [8.272, 7.622, 11.648], [6.669, 3.827, 9.779], [4.85, 9.969, 11.94], [4.831, 5.97, 12.551], [9.46, 9.825, 6.432], [6.559, 5.155, 10.709], [7.665, 1.368, 8.263], [1.809, 9.397, 6.173], [8.027, 7.663, 10.035], [6.841, 5.403, 7.155], [6.835, 9.361, 8.182], [8.184, 9.147, 12.232], [0.899, 2.556, 10.075], [6.793, 7.977, 9.037], [0.389, 10.054, 5.648], [3.007, 0.001, 5.941], [3.958, 0.811, 12.316], [3.948, 2.685, 5.931], [3.633, 4.135, 9.283], [1.074, 7.456, 8.376], [0.328, 6.162, 5.611], [9.141, 1.09, 8.938], [9.542, 6.713, 6.489], [1.495, 8.093, 12.708], [3.537, 4.511, 7.704], [3.738, 1.479, 10.839], [4.571, 1.918, 13.279], [0.139, 3.071, 11.419], [3.166, 1.264, 8.096], [1.465, 8.93, 7.736], [1.596, 3.79, 14.697], [3.474, 7.743, 11.41], [2.218, 7.992, 5.411], [0.054, 9.6, 11.268], [9.046, 2.801, 11.848], [8.254, 5.712, 6.375], [1.421, 1.018, 10.005], [6.946, 0.243, 7.312], [1.742, 9.461, 13.592], [10.148, 8.584, 22.933], [3.145, 2.087, 21.365], [8.394, 4.491, 23.36], [8.397, 0.676, 21.845], [10.143, 2.089, 21.362], [4.896, 0.676, 21.848], [4.855, 4.992, 17.265], [8.417, 0.878, 19.708], [3.145, 7.334, 21.348], [1.396, 9.728, 23.365], [6.79, 8.776, 17.175], [8.4, 9.733, 23.366], [10.147, 4.807, 21.546], [6.647, 8.585, 22.937], [6.645, 10.061, 21.556], [1.398, 5.922, 21.828], [4.874, 4.039, 15.612], [8.602, 3.341, 19.034], [4.893, 9.732, 23.371], [1.458, 8.63, 19.6], [10.152, 7.335, 21.346], [3.147, 3.34, 22.946], [6.646, 3.343, 22.941], [8.394, 2.047, 23.317], [3.088, 2.147, 19.225], [10.145, 3.341, 22.944], [10.148, 10.061, 21.55], [6.647, 6.25, 17.538], [1.274, 10.015, 18.233], [8.221, 4.899, 17.836], [4.898, 2.045, 23.322], [4.918, 1.434, 19.672], [6.509, 7.548, 19.215], [1.396, 0.676, 21.844], [10.264, 2.268, 19.225], [1.424, 6.158, 19.709], [1.396, 7.286, 23.304], [10.086, 7.37, 19.221], [1.397, 4.485, 23.362], [1.54, 4.85, 18.183], [10.163, 0.782, 17.846], [3.019, 6.324, 17.541], [6.646, 4.808, 21.54], [8.399, 7.292, 23.299], [6.642, 2.087, 21.361], [3.148, 4.805, 21.548], [3.268, 7.594, 19.254], [8.397, 5.925, 21.826], [4.775, 7.072, 15.913], [4.898, 4.489, 23.362], [8.332, 6.129, 19.658], [3.146, 8.583, 22.936], [1.38, 0.899, 19.769], [8.508, 10.054, 17.972], [1.392, 2.042, 23.318], [4.854, 6.157, 19.623], [10.198, 8.748, 17.711], [6.938, 0.924, 17.606], [6.648, 7.338, 21.347], [2.832, 0.851, 17.763], [1.377, 3.469, 19.661], [6.202, 9.154, 14.613], [8.286, 8.612, 19.374], [9.774, 2.104, 15.091], [4.9, 7.291, 23.299], [8.362, 4.368, 15.977], [6.76, 2.141, 19.189], [3.146, 10.059, 21.552], [1.97, 6.434, 15.156], [4.888, 8.693, 19.257], [4.897, 5.924, 21.827], [6.495, 0.378, 15.684], [10.159, 5.824, 17.852], [2.301, 5.432, 12.434], [3.033, 0.018, 16.123], [2.725, 9.078, 14.86], [0.224, 9.825, 13.989], [2.753, 8.894, 17.24], [6.925, 2.134, 14.793], [0.571, 3.25, 17.33], [1.379, 0.841, 15.748], [6.401, 4.188, 13.278], [3.405, 3.806, 18.112], [3.022, 7.586, 16.003], [5.459, 3.081, 14.247], [1.087, 5.411, 13.896], [2.523, 0.185, 12.845], [8.392, 3.187, 14.702], [4.597, 0.608, 15.769], [0.838, 2.577, 15.746], [6.584, 7.64, 15.618], [6.27, 3.816, 18.196], [10.092, 0.365, 15.193]]}, "run_times": ["melt and quench of 2 cells with the learned potential PET-MAD, 64 runs (165 atoms): 1,908 to 4,987 s each on 4 vCPUs (AMD EPYC, Intel Xeon).", "r²SCAN relaxation, 128 runs (165 atoms): 108 to 736 s each on 16 vCPUs (AMD EPYC, Intel Xeon).", "HSE06 single point, 4 runs (165 atoms): 373 to 729 s each on 16 vCPUs (AMD EPYC, Intel Xeon)."]}